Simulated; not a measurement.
{"formula": "ZrHg3", "space_group": "Pm-3m", "property": "surface energy and work function", "of": {"face": "(1 0 0)", "termination": "half a plane of Hg, with ZrHg at 2.20 Å beneath it as cut"}, "method": {"name": "r²SCAN on a slab", "program": "dft", "known_error": "In our r²SCAN tests, work functions were 0.2 eV too low on average and up to 0.7 (37 faces of 16 crystals), and five elements' mean surface energies within 21% of measurement; compounds' are untested."}, "notes": ["The surface stress is rough: in our test on one face of a metal, it went from 0.8 to 1.9 N/m with the mesh and the thickness.", "The cut leaves half of one plane on each side, and a face that ends in a whole plane can have very different values.", "The cut breaks 30.9 Hg–Hg (3.12 Å) and 20.6 Zr–Hg (3.12 Å) bonds per nm², for the two new faces together.", "The slab is bare and stoichiometric. A learned potential (PET-OMat) chose its cut and starting positions, from which r²SCAN relaxed it. A reconstruction may have been missed, and no other thickness was tried.", "The values leave out spin–orbit coupling."], "caution": "The crystal's structure or ground state is in some doubt; see the notes after the results.", "values": {"surface_energy_J_per_m2": 1.01, "work_function_eV": 4.19, "tensile_surface_stress_averaged_over_directions_N_per_m": 1.7, "outer_atoms_move_out_from_slab_middle_A": {"Hg": -0.02}}, "structure": {"cell": {"a": 4.409}, "sites": [["Zr", "1a", 0, 0, 0], ["Hg", "3c", 0, 0.5, 0.5]], "relaxed_in": "r²SCAN", "starting_structure": "a measured one from the Crystallography Open Database", "slab": {"atoms": 32, "thickness_A": 17.6, "surface_cell": {"a": 6.23, "b": 6.23, "gamma": 90.0}}}, "ground_state": {"method": "r²SCAN", "program": "dft", "energy_above_hull_meV_per_atom": 6, "magnetic_order": "none"}, "notes_on_the_results": {"notes": ["Another cut of this face gives 0.96 J/m², as the mean of its two sides.", "The remaining notes are on the crystal's structure and ground state.", "Learned potentials relaxed some other structures of this formula and put them higher, and DFT didn't calculate them, so one may still be lower."]}, "run_times": {"this_property": ["The learned potential PET-OMat, first guess at the structure, which DFT may not use (4 atoms): 6 s on 4 vCPUs (AMD EPYC).", "The learned potential PET-OMat, screening and relaxations of candidate slabs, 3 runs (at most 112 atoms): from 25 s (1 face) to 1.9 min (9 faces) on 16 vCPUs (Intel Xeon), summing to 2.7 min.", "r²SCAN relaxation in a fixed cell, 5 runs (cell with vacuum): from 18 s (24 atoms, 36 k-points, 4 steps) to 55 s (20 atoms, 54 k-points, 5 steps) on 16 vCPUs, summing to 3.2 min.", "r²SCAN single point, 5 runs (cell with vacuum): from 14 s (24 atoms, 81 k-points) to 38 s (20 atoms, 117 k-points) on 16 vCPUs (AMD EPYC), summing to 2.2 min.", "r²SCAN single point, 4 runs: from 19 s (4 atoms, 2,535 k-points) to 46 s (4 atoms, 2,457 k-points) on 4 vCPUs (Intel Xeon), summing to 2.3 min.", "Together these used 2.3 vCPU-hours.", "These runs were for 5 cuts of its faces together."]}}